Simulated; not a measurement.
{"formula": "CaMg6NiO8", "space_group": "P4/mmm", "property": "relaxed structure and formation energy", "method": {"name": "r²SCAN+U (U = 2.4 eV on Ni)", "program": "dft", "known_error": "On oxides and halides with a U in our tests, it missed measured formation enthalpies by 0.03 eV per atom and volumes by 1% on average. Its competing phases and elements may have used any of our builds. Put on one zero, their energies agreed within 0.13 meV per atom in nine of ten, but about one magnetic run in fifty ended in another state."}, "notes": ["A learned potential took the relaxation's first steps, and DFT finished it. No distortion of lower symmetry was looked for, except any that an order of spins or orbitals brings, so the crystal may be unstable against one.", "The hull is built from a list of measured and predicted phases of these elements, in the same method. Most of those were relaxed by a learned potential and then loosely by DFT, which in a few left the potential's cell as it was.", "The energies of the metals with a U, and of O₂, F₂ and Cl₂, each have a shift that is fitted to measured formation enthalpies.", "A label such as Mg1 counts that element's sites, in the structure's order.", "The formation energy is relative to fcc Ca, hcp Mg, Ni's fitted energy and O₂'s fitted energy.", "Our list of phases has no other structure of this formula, so none was compared.", "The relaxed crystal is itself among the listed phases, one from the Materials Project.", "In our tests on oxides of divalent Mn or Ni, the gap in r²SCAN with a U was mostly too narrow, by up to 1.8 eV.", "r²SCAN+U can choose the wrong magnetic order, or give one to a crystal that really has none."], "structure": {"cell": {"a": 4.32, "c": 8.532}, "sites": [["Ca", "1a", 0, 0, 0], ["Mg", "1c", 0.5, 0.5, 0], ["Mg", "1d", 0.5, 0.5, 0.5], ["Mg", "4i", 0, 0.5, 0.2575], ["Ni", "1b", 0, 0, 0.5], ["O", "2e", 0, 0.5, 0.5], ["O", "2f", 0, 0.5, 0], ["O", "2g", 0, 0, 0.2642], ["O", "2h", 0.5, 0.5, 0.2513]], "relaxed_in": "r²SCAN+U (U = 2.4 eV on Ni)", "before_relaxation": {"source": "a calculated one from the Materials Project", "space_group": "P4/mmm", "cell": {"a": 4.368, "c": 8.633}, "sites": [["Ca", "1a", 0, 0, 0], ["Mg", "1c", 0.5, 0.5, 0], ["Mg", "1d", 0.5, 0.5, 0.5], ["Mg", "4i", 0, 0.5, 0.2578], ["Ni", "1b", 0, 0, 0.5], ["O", "2e", 0, 0.5, 0.5], ["O", "2f", 0, 0.5, 0], ["O", "2g", 0, 0, 0.2643], ["O", "2h", 0.5, 0.5, 0.2513]]}}, "values": {"formation_energy_eV_per_atom": -2.779, "energy_above_hull_meV_per_atom": 79, "band_gap_eV": 3.86, "density_g_per_cm3": 3.88, "volume_Å3_per_atom": 9.95, "magnetic_order": "antiferromagnetic", "kind_of_order_is_decided_in_this_method": true, "net_moment_μB_per_formula_unit": 0.0, "dimensions_of_bonding": 3, "is_polar": false, "nearest_neighbours_Å": {"Ni–O": 2.01, "Mg–O": 2.07, "Ca–O": 2.16}, "neighbours": {"Ca": "6 O (4 at 2.16 and 2 at 2.25 Å) [CaO₆ octahedron]", "Mg1, Mg2 and Mg3": "6 O at 2.07 to 2.20 Å [MgO₆ octahedron]", "Ni": "6 O (2 at 2.01 and 4 at 2.16 Å) [NiO₆ octahedron]", "O1": "4 Mg (2 at 2.07 and 2 at 2.16 Å) and 2 Ni at 2.16 Å", "O2": "2 Ca at 2.16 Å and 4 Mg (2 at 2.16 and 2 at 2.20 Å)", "O3": "1 Ni at 2.01 Å, 4 Mg at 2.16 Å and 1 Ca at 2.25 Å", "O4": "6 Mg (1 at 2.12, 1 at 2.14 and 4 at 2.16 Å)"}, "shortest_distances_of_other_pairs_Å": {"Mg–Mg": 2.99, "Mg–Ni": 2.99, "Ca–Mg": 3.05}, "lowest_mixture_of_other_formulas": [{"formula": "Mg3NiO4", "space_group": "Pm-3m", "share_of_atoms": 0.5, "formation_energy_eV_per_atom": -2.607, "structure_is_from": "the Materials Project"}, {"formula": "MgO", "space_group": "Fm-3m", "share_of_atoms": 0.375, "formation_energy_eV_per_atom": -3.047, "structure_is_from": "the Materials Project"}, {"formula": "CaO", "space_group": "Fm-3m", "share_of_atoms": 0.125, "formation_energy_eV_per_atom": -3.293, "structure_is_from": "the Materials Project"}], "energy_above_that_mixture_meV_per_atom": 79}, "notes_on_the_results": {"notes": ["Through its 6 O, Ca shares edges with 12 Mg, and corners with 4 Ca (Ca–O–Ca 180°) and 2 Ni. Through its 6 O, Mg1 shares edges with 4 Ca and 8 Mg, and corners with 6 Mg (Mg–O–Mg 180°). Through its 6 O, Mg2 shares edges with 8 Mg and 4 Ni, and corners with 6 Mg (Mg–O–Mg 180°). Through its 6 O, Mg3 shares edges with 2 Ca, 8 Mg and 2 Ni, and corners with 6 Mg (Mg–O–Mg 177 to 180°). Through its 6 O, Ni shares edges with 12 Mg, and corners with 2 Ca and 4 Ni (Ni–O–Ni 180°).", "Occupations of the d shells' natural orbitals, out of 1 for each spin, with U = 2.4 eV on Ni: Ni, majority 1.00 × 3, 0.99 × 2 and minority 1.00 × 3, 0.18, 0.15.", "Whether the band gap is direct is left open, since the calculated cell, of 32 atoms, is nearly 16 copies of a smaller one, whose bands it folds together."]}, "run_times": {"relaxation_and_ground_state": ["The learned potential PET-OMat, first guess at the structure, which DFT may not use (16 atoms): 8 s on 4 vCPUs (Intel Xeon).", "r²SCAN+U single point, 10 runs: from 5 s (16 atoms, 75 k-points, light settings) to 20 s (16 atoms, 216 k-points, spin-polarised) on 4 vCPUs (AMD EPYC), summing to 2.4 min.", "r²SCAN+U single point (32 atoms, 147 k-points, spin-polarised): 15 s on 16 vCPUs (AMD EPYC).", "r²SCAN+U relaxation (16 atoms, 64 k-points, spin-polarised, 4 steps): 8 s on 16 vCPUs (AMD EPYC).", "r²SCAN+U single point with band energies, 3 runs (32 atoms, 147 k-points, spin-polarised): from 19 s (bands at 15 k-points) to 30 s (bands at 47 k-points) on 16 vCPUs (AMD EPYC), summing to 70 s.", "Together these used 35 vCPU-minutes."]}}